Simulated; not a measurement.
{"formula": "CsFeBP2O8(OH)", "space_group": "P2_1/c", "property": "band gap and magnetic moments under pressure", "method": {"name": "r²SCAN+U (U = 2.5 eV on Fe), from cells of slightly less and more volume with the shape and atoms relaxed, at 0 K", "program": "dft", "known_error": "In our tests of r²SCAN on nine mostly stiff crystals without moments, the gap's dE/d ln V was on average 1.0 eV from the measured one and its dE/dP 7 meV per GPa, though a soft crystal's error per GPa can be many times that, and those tests say nothing of a magnet's slopes."}, "notes": ["The remaining notes are on the crystal's structure and ground state.", "In our tests on oxides, the gap in r²SCAN with a U missed measured ones by 0.5 eV on average, and was about as often too wide as too narrow.", "r²SCAN+U can choose the wrong magnetic order, or give one to a crystal that really has none."], "caution": "Some of these results are doubtful; see the notes after them.", "structure": {"cell": {"a": 9.436, "b": 8.641, "c": 9.825, "beta": 103.13}, "sites": [["Cs", "4e", 0.1938, 0.1108, 0.0559], ["Fe", "4e", 0.204, 0.6562, 0.9307], ["H", "4e", 0.4043, 0.0646, 0.511], ["B", "4e", 0.3409, 0.0433, 0.6974], ["P", "4e", 0.0746, 0.569, 0.203], ["P", "4e", 0.4185, 0.7321, 0.7174], ["O", "4e", 0.0717, 0.5099, 0.8105], ["O", "4e", 0.0843, 0.6641, 0.0748], ["O", "4e", 0.1012, 0.665, 0.3374], ["O", "4e", 0.1964, 0.0592, 0.7263], ["O", "4e", 0.3183, 0.0378, 0.543], ["O", "4e", 0.3445, 0.6317, 0.8077], ["O", "4e", 0.3543, 0.7154, 0.5621], ["O", "4e", 0.4177, 0.1849, 0.7528], ["O", "4e", 0.4211, 0.5945, 0.263]], "relaxed_in": "r²SCAN+U (U = 2.5 eV on Fe)", "starting_structure": "a measured one from the Crystallography Open Database"}, "values": {"gap_slope_with_pressure_meV_per_GPa": null, "gap_slope_with_log_volume_eV": null, "least_direct_gap_slope_with_log_volume_eV": -1.96, "log_moment_slope_with_log_volume": 0.0, "hydrostatic_bulk_modulus_GPa": 35.5}, "ground_state": {"method": "r²SCAN+U", "program": "dft", "energy_above_hull_meV_per_atom": 0, "band_gap_eV": 3.03, "magnetic_order": "antiferromagnetic"}, "notes_on_the_results": {"notes": ["With 2% less and more volume (steps of 0.02 in ln V), and the shape and atoms relaxed, in the same magnetic order, the pressure changes by +0.67 and −0.75 GPa, which is a bulk modulus of 35.5 GPa. Each 1% of volume changes a by 0.35%, b by 0.58% and c by 0.22%, and the angles too.", "The r²SCAN+U gap changes by +29 meV when squeezed and by −44 meV when stretched. Those make no single slope. The squeezed side alone gives a dE/d ln V of −1.45 eV and the stretched side −2.20, and neither counts as a result.", "The least direct gap changes by +35 meV when squeezed and by −43 meV when stretched, so its dE/d ln V is −1.96 eV and its dE/dP is 55.1 meV per GPa.", "The integral of the spin density's size, which is 0.33 μB per atom, changes by −0.01% when squeezed and by 0.00% when stretched, so d ln m/d ln V is 0.00."]}, "run_times": {"this_property": ["r²SCAN+U relaxation in a fixed cell, 9 runs (60 atoms, 60 k-points, spin-polarised): from 2.6 min (7 steps) to 7.3 min (6 steps) on 16 vCPUs, summing to 42 min.", "r²SCAN+U single point with band energies, 3 runs (60 atoms, 60 k-points, spin-polarised): from 85 s (bands at 29 k-points) to 2.0 min (bands at 30 k-points) on 16 vCPUs (Intel Xeon), summing to 5.2 min.", "Together these used 13 vCPU-hours."]}}